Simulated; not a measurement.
{"formula": "Sr4As3", "space_group": "Pbam", "property": "effective masses", "method": {"name": "r²SCAN+rVV10 without spin–orbit coupling or phonons, as the bare bands' conductivity masses, averaged over each edge's carriers at 300 K", "program": "Our DFT code and BoltzTraP2 26.3.1", "known_error": "In our tests against HSE06 with spin–orbit coupling, r²SCAN's mean masses were 8% off for the electrons of 12 semiconductors and 13% off for the holes of nine, which were mostly too light."}, "notes": ["A carrier's mass is the harmonic mean over directions.", "The distance to the next band is the least at one k-point, among the states within 0.1 eV of the edge.", "Coordinates of k are in the reciprocal axes of the conventional cell."], "caution": "The crystal's structure or ground state is in some doubt; see the notes after the results.", "values": {"electron_mass_mₑ": 0.67, "electron_masses_by_direction_mₑ": {"along c": 0.27, "along a": 2.5, "along b": 2.7}, "electron_density_of_states_mass_mₑ": 1.1, "effective_density_of_conduction_states_at_300_K_per_cm3": 2.8e+19, "conduction_bottom_at": "zone-boundary point k = (0, 0, 0.5)", "distance_to_the_next_conduction_band_eV": 0.0, "hole_mass_mₑ": 0.84, "hole_masses_by_direction_mₑ": {"along a": 0.42, "along b": 1.6, "along c": 1.8}, "hole_density_of_states_mass_mₑ": 0.92, "effective_density_of_valence_states_at_300_K_per_cm3": 2.2e+19, "valence_top_at": "Γ", "distance_to_the_next_valence_band_eV": 0.1}, "structure": {"cell": {"a": 12.158, "b": 12.76, "c": 10.953}, "sites": [["Sr", "4e", 0, 0, 0.1843], ["Sr", "4g", 0.1024, 0.2933, 0], ["Sr", "4g", 0.226, 0.5779, 0], ["Sr", "4h", 0.1241, 0.1339, 0.5], ["Sr", "8i", 0.0951, 0.7357, 0.2757], ["Sr", "8i", 0.1745, 0.4333, 0.3221], ["As", "4f", 0, 0.5, 0.1162], ["As", "4g", 0.1391, 0.8578, 0], ["As", "4h", 0.0375, 0.592, 0.5], ["As", "4h", 0.1358, 0.8863, 0.5], ["As", "8i", 0.1628, 0.1772, 0.2341]], "relaxed_in": "r²SCAN+rVV10", "starting_structure": "a measured one from the Crystallography Open Database"}, "ground_state": {"method": "r²SCAN+rVV10", "program": "our DFT code", "energy_above_hull_meV_per_atom": 0, "magnetic_order": "none"}, "notes_on_the_results": {"notes": ["The remaining notes are on the crystal's structure and ground state.", "An estimate puts this formula's other structure higher. It rests on a stored DFT result in ABINIT's r²SCAN, shifted by a fit to the scale of our DFT code's r²SCAN+rVV10. Only the shift depends on a structure that a learned potential relaxed.", "At its size, the gap in r²SCAN+rVV10 is typically 20 to 40% too narrow, by our tests, and can be under half the real one."]}, "run_times": {"this_property": ["Our DFT code, r²SCAN+rVV10 single point with band energies, 6 runs (56 atoms, 3×3×3 k-mesh): from 51 s (bands at 12 k-points) to 11 min (bands at 320 k-points) on 16 vCPUs (AMD EPYC), summing to 34 min.", "BoltzTraP2, band interpolation and Boltzmann transport (56 atoms, 11 bands, 561 irreducible k-points): 6 s on 4 vCPUs (AMD EPYC).", "Together these used 9.0 vCPU-hours."]}}